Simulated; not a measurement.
{"formula": "K7(P6O18)(NO3)·H2O", "space_group": "P1", "property": "surface energy and band edges", "of": {"face": "(1 1 1)", "terminations": ["K, with O at 0.15 Å and K at 0.24 Å beneath it as cut", "K, with K2OH at 0.36 Å beneath it as cut"]}, "method": {"name": "r²SCAN on a slab", "program": "dft"}, "notes": ["The cut parts a slightly buckled plane of atoms, and a face that ends in the whole plane can have very different values.", "The cut breaks 22.8 K–O (2.72 to 3.36 Å) bonds per nm², besides 1.0 H···O (1.90 Å) hydrogen bonds, for the two new faces together.", "The slab's two sides differ, so its energy and stress are their means, and any pair of numbers is in the order of the terminations.", "The slab is bare and stoichiometric. A learned potential (PET-OMat) chose its cut.", "The remaining notes are on the crystal's structure and ground state.", "The gap in r²SCAN is typically 20 to 30% too narrow, by our tests."], "caution": "Some of these results are doubtful; see the notes after them.", "values": {"mean_surface_energy_J_per_m2": null, "ionisation_energy_eV": null, "electron_affinity_eV": null}, "structure": {"cell": {"a": 6.528, "b": 9.693, "c": 9.736, "alpha": 75.78, "beta": 73.18, "gamma": 73.64}, "sites": [["K", "1a", 0, 0, 0], ["K", "1a", 0.0392, 0.605, 0.3833], ["K", "1a", 0.5325, 0.2915, 0.2764], ["K", "1a", 0.5677, 0.9016, 0.6722], ["K", "1a", 0.6001, 0.7415, 0.1142], ["K", "1a", 0.7806, 0.4559, 0.8372], ["K", "1a", 0.9422, 0.1798, 0.5723], ["P", "1a", 0.1019, 0.3104, 0.1317], ["P", "1a", 0.1059, 0.754, 0.744], ["P", "1a", 0.2102, 0.5918, 0.0165], ["P", "1a", 0.349, 0.3139, 0.651], ["P", "1a", 0.4636, 0.1523, 0.9228], ["P", "1a", 0.4681, 0.5939, 0.5358], ["N", "1a", 0.1107, 0.9456, 0.3624], ["H", "1a", 0.5111, 0.9724, 0.2898], ["H", "1a", 0.7475, 0.9447, 0.3117], ["O", "1a", 0.0385, 0.7038, 0.0924], ["O", "1a", 0.0936, 0.3362, 0.2779], ["O", "1a", 0.0982, 0.4627, 0.0163], ["O", "1a", 0.1258, 0.9073, 0.723], ["O", "1a", 0.134, 0.3806, 0.6115], ["O", "1a", 0.1745, 0.8724, 0.2633], ["O", "1a", 0.2235, 0.6891, 0.5945], ["O", "1a", 0.2382, 1.0031, 0.3915], ["O", "1a", 0.2734, 0.6533, 0.8442], ["O", "1a", 0.2939, 0.2504, 0.8229], ["O", "1a", 0.3473, 0.2165, 0.0721], ["O", "1a", 0.4222, 0.5304, 0.0616], ["O", "1a", 0.4473, 0.998, 0.9448], ["O", "1a", 0.4712, 0.439, 0.648], ["O", "1a", 0.4774, 0.5711, 0.3882], ["O", "1a", 0.5105, 0.2001, 0.5711], ["O", "1a", 0.6358, 0.6553, 0.5612], ["O", "1a", 0.6656, 0.9614, 0.2379], ["O", "1a", 0.6817, 0.1904, 0.8639], ["O", "1a", 0.8861, 0.7182, 0.8002], ["O", "1a", 0.9134, 0.9631, 0.435], ["O", "1a", 0.9356, 0.2458, 0.1094]], "relaxed_in": "r²SCAN", "starting_structure": "a measured one from the Crystallography Open Database", "slab": {"atoms": 114, "thickness_A": 17.3, "surface_cell": {"a": 10.03, "b": 10.05, "gamma": 107.1}}}, "ground_state": {"method": "r²SCAN", "program": "dft", "energy_above_hull_meV_per_atom": 12, "magnetic_order": "none"}, "notes_on_the_results": {"notes": ["As cut, the slab has an electric field inside, from a polar cut or from charge that passes between its sides, and it wasn't relaxed. Another termination of this face needn't have one. Such a field tilts a slab's levels, and makes its energy depend on its thickness. So its figures are unreliable, and none is given as a value."], "on_the_method": {"known_error": "None applies, since it gives no value."}}, "run_times": {"this_property": ["The learned potential PET-OMat, first guess at the structure, which DFT may not use (38 atoms): 15 s on 4 vCPUs (Intel Xeon).", "The learned potential PET-OMat, screening and relaxations of candidate slabs, 7 runs: from 2.6 min (at most 128 atoms, 1 face) to 13 min (at most 128 atoms, 12 faces) on 16 vCPUs (Intel Xeon), summing to 34 min.", "r²SCAN single point, 23 runs: from 10 s (38 atoms, 20 k-points) to 9.8 min (114 atoms, 36 k-points, cell with vacuum) on 16 vCPUs, summing to 56 min.", "r²SCAN single point with band energies (38 atoms, 18 k-points, bands at 1 k-point): 16 s on 16 vCPUs (Intel Xeon).", "r²SCAN single point with band energies (38 atoms, 12 k-points, bands at 1 k-point): 20 s on 4 vCPUs (AMD EPYC).", "HSE06 single point with band energies (38 atoms, 12 k-points, bands at 2 k-points): 35 s on 16 vCPUs (AMD EPYC).", "Together these used 24 vCPU-hours.", "These runs were for 8 cuts of its faces together."]}}